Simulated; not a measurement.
{"step": "TiCl3* → TiCl2* + Cl*", "face": "TiN(100)", "about": "Part of a network of reactions for the thermal atomic layer deposition of TiN on itself. The slab was cut from the crystal at rev-vdW-DF2's lattice (a = 4.230 Å), and is 6.4 Å thick, with its lowest 50% of atoms held and N and Ti outermost. In rev-vdW-DF2 it had the lowest surface energy of 6 endings with the film's own formula, of 6 low-index faces that aren't polar, each in its smallest cell. In rev-vdW-DF2's tests of this slab with Cl, CO and an adatom, a finer k-mesh than the energies' moved an energy of adsorption by up to 0.03 eV (1.4%), a wider cell (where the site was the same) by 0.010 eV (0.5%), and more held layers by 0.12 eV (6.2%), where the percentages are of those energies' mean size. Its low work function can bring the program's warning of density in the vacuum, but 7.5 Å more vacuum moved the energies of NH₃, NH₂ and Br by under 0.001 eV (0.1% of their binding). Vibrations are taken on a rigid slab, so by the reduced mass the stretch of a bond to one of its N, other than H's, can be a quarter or more too low.", "method": "Plane-wave PAW DFT in our DFT code. rev-vdW-DF2 made the structures and vibrations, from starts that learned potentials proposed, and r²SCAN+rVV10, optB88-vdW and RPBE are single points on those structures. optB88-vdW is close kin to rev-vdW-DF2, so their agreement shows little, and RPBE has no dispersion, so it binds large fragments too weakly. A star marks what is adsorbed. Each fragment is alone in its cell on a clean face, where a film that grows is crowded and rough. Energies are electronic, with no zero-point energy unless they say so. The slab is Ti48N48, with its lowest 48 atoms held, in a cell of 1.07 nm² by 22.5 Å, with a dipole correction. Its k-mesh is 2×2 shifted for structures and 3×3 for energies, which are extrapolated from a Gaussian smearing of 0.2 eV. Each energy had a search for lower electronic states. rev-vdW-DF2's also tested for a magnet, and the other methods have spin only where it found one. Wavenumbers are with the slab held still, so by the reduced mass the stretch of a bond to one of its atoms is too low, by up to about half where that atom is much the lighter. Reactants and products are each at their lowest found, and apart, from runs that aren't among those timed here. Atoms count as bonded within 1.22 times the sum of their covalent radii plus 0.1 Å, and hollows of different stacking aren't told apart.", "search": "The learned potential PET-MAD began 18 scans and 40 guesses with the bonds half made, and refined the lowest, which it also tried at 24 other places. Another learned potential climbed from 32 copies of the lowest tops. DFT tried 1 of the lowest paths, and a lower one may exist. Moves between sites and conformers are taken to be faster than the step. One calculator jumped between all these structures, which is the likely cause of any warning on its trajectory's energy.", "known_errors": ["Against 15 barriers of small molecules on Ru, Rh, Ir and NiAl, derived from measurements (three are those of functionals that match molecular beams, one of them RPBE), the mean absolute error was 0.41 eV (46% of the mean size) in rev-vdW-DF2, 0.50 (55%) in r²SCAN+rVV10, 0.35 (39%) in optB88-vdW and 0.16 (18%) in RPBE. On average rev-vdW-DF2 put the 7 from the gas 0.56 eV (77%) too low, the 5 splittings on the surface 0.29 eV (31%) too low and the 3 recombinations 0.28 eV (22%) too high. In rev-vdW-DF2, 29 differences between them of over 0.2 eV (0.87 on average) were 58% off, and 86% had the right sign. So rev-vdW-DF2 missed our pass mark (0.2 eV and 25%, with differences under 50% off and 85% right in sign). RPBE met it. Trends between faces are barely tested. No measured case had a halogen, a precursor or a large ligand, or was on Mo or a silicide.", "In all 26 whole reactions that were checked against tabulated enthalpies (of metal halides, carbonyls and RuO₄), all four methods put the way from the gaseous precursor to the film too far uphill, by a mean 1.6 to 1.9 eV a molecule (47% to 57% of the mean size). Their spread doesn't show this error, and how it's shared among the steps is unknown.", "A random 162 steps were searched again on PET-MAD alone, about three times as hard and from another seed. In rev-vdW-DF2 its top was over 0.1 eV lower (about 14% of a typical barrier) in 24, and that much higher in 11. Only 10 of the lower ones were converged saddles that lead to the products, and those were at most 0.5 eV lower.", "As a test of the program alone, VASP made r²SCAN+rVV10 single points on the same structures for 1099 steps of smaller fragments without spin. Its barriers differed from our DFT code's by a mean 0.004 eV (0.6% of their mean size), and by at most 0.03."], "outcome": "The top is a saddle that was converged on DFT's forces, with a negative curvature along its mode. DFT relaxations from its two sides gave the structures before and after it. Those could stop at 0.05 eV/Å, so either may be a shelf and no true minimum.", "top_above_the_reactants_eV": {"rev-vdW-DF2": 0.9, "r²SCAN+rVV10": 0.97, "optB88-vdW": 0.87, "RPBE": 0.93, "range": "0.10 eV, 11% of their mean size (0.10 eV without RPBE)"}, "reaction_energy_eV": {"rev-vdW-DF2": 0.54, "r²SCAN+rVV10": 0.53, "optB88-vdW": 0.49, "RPBE": 0.41, "range": "0.13 eV, 26% of their mean size (0.05 eV without RPBE)", "signs": "agree"}, "rates": {"about": "By transition-state theory, at kT/h over the highest in free energy of the top and the two sides, with no tunnelling, diffusion or count of equivalent paths. Where two fragments meet, a constant is per site, and is to be multiplied by both coverages. The adsorbate's atoms vibrate harmonically on a rigid slab, with imaginary modes and those under 50 cm⁻¹ raised to that, which understates the entropy of what is loosely bound.", "°C": [200, 300, 400], "forward": {"rev-vdW-DF2_zero_point_change_to_the_top_eV": -0.01, "rev-vdW-DF2_prefactor_over_the_top_at_300_°C_per_s": "2.8e+12", "log10_rate_constant_per_s": {"rev-vdW-DF2": [2.9, 4.6, 5.8], "r²SCAN+rVV10": [2.2, 4.0, 5.3], "optB88-vdW": [3.3, 4.9, 6.0], "RPBE": [2.7, 4.4, 5.6], "range": [1.1, 0.9, 0.7], "range_without_RPBE": [1.1, 0.9, 0.7]}}, "backward": {"rev-vdW-DF2_zero_point_change_to_the_top_eV": -0.01, "rev-vdW-DF2_prefactor_over_the_top_at_300_°C_per_s": "1.7e+12", "log10_rate_constant_per_s": {"rev-vdW-DF2": [8.4, 9.1, 9.5], "r²SCAN+rVV10": [7.6, 8.5, 9.0], "optB88-vdW": [8.2, 8.9, 9.4], "RPBE": [6.7, 7.7, 8.4], "range": [1.7, 1.4, 1.1], "range_without_RPBE": [0.8, 0.6, 0.5]}}}, "in_rev-vdW-DF2": {"apart": {"TiCl3*": "Ti to 1 N and 4 Ti; Cl to 1 Ti (×3)", "TiCl2*": "Ti to 1 N and 4 Ti; Cl to 1 Ti (×2)", "Cl*": "Cl to 1 Ti"}, "along_the_path": {"before": {"eV_against_the_top_on_the_structures_mesh": -0.92, "parting_Ti1–Cl2_Å": 2.31, "bonded": "Ti to 1 N and 4 Ti; Cl to 1 Ti (×3)"}, "top": {"eV_against_the_top_on_the_structures_mesh": 0.0, "parting_Ti1–Cl2_Å": 3.52, "bonded": "Ti to 1 N and 4 Ti; Cl to 2 Ti; Cl to 1 Ti (×2)"}, "after": {"eV_against_the_top_on_the_structures_mesh": -0.24, "parting_Ti1–Cl2_Å": 4.76, "bonded": "Ti to 1 N and 4 Ti; Cl to 1 Ti (×3)"}}, "at_the_top": {"bonds_to_the_slab_Å": {"Ti1–N(s)": [1.89], "Ti1–Ti(s)": [2.94, 2.95, 2.97, 2.98], "Cl2–Ti(s)": [2.65, 2.72], "Cl3–Ti(s)": [2.62], "Cl4–Ti(s)": [2.6]}, "own_bonds_Å": {"Ti1–Cl3": 2.3, "Ti1–Cl4": 2.31}, "bader_charge_e": -0.71, "bader_charges_e": {"Ti1": 1.32, "Cl2": -0.7, "Cl3": -0.67, "Cl4": -0.66}, "work_function_eV": {"clean": 3.17, "with_it": 4.32}, "d_band_centre_of_the_bonded_atoms_when_clean_eV": 0.79, "largest_move_of_a_slab_atom_Å": 0.2, "wavenumbers_cm-1": "55i 66 87 98 102 132 150 159 200 261 366 410", "structure_Å": "Ti1 0.00 0.00 1.92; Cl2 3.48 -0.38 2.26; Cl3 -0.42 2.17 2.57; Cl4 0.31 -2.20 2.53; Ti(s) 0.42 -2.13 -0.07; Ti(s) -0.41 2.19 -0.05; Ti(s) 2.20 0.44 0.01; Ti(s) -2.16 -0.39 -0.08; N(s) 0.01 0.03 0.04; Ti(s) 4.55 -1.19 -0.02"}}, "run_times": ["a search for a fragment's poses with the learned potential PET-MAD (100 atoms): 346 s on 16 vCPUs (Intel Xeon).", "a search for a step's saddles with the learned potential PET-MAD (100 atoms): 490 s on 16 vCPUs (Intel Xeon).", "rev-vdW-DF2 search for a saddle and its ends in our DFT code, with the learned potential PET-MAD choosing the steps (100 atoms): 1,516 s on 16 vCPUs (Intel Xeon).", "rev-vdW-DF2 relaxation of a slab in our DFT code (96 atoms): 72 s on 16 vCPUs (Intel Xeon).", "rev-vdW-DF2 single point on a slab in our DFT code, with a search for lower electronic states, 3 runs (96 to 100 atoms): 50 to 599 s each on 16 vCPUs (AMD EPYC, Intel Xeon).", "r²SCAN+rVV10 single point on a slab in our DFT code, with a search for lower electronic states, 2 runs (96 to 100 atoms): 131 to 159 s each on 16 vCPUs (AMD EPYC).", "optB88-vdW single point on a slab in our DFT code, with a search for lower electronic states, 2 runs (96 to 100 atoms): 64 to 105 s each on 16 vCPUs (AMD EPYC, Intel Xeon).", "RPBE single point on a slab in our DFT code, with a search for lower electronic states, 2 runs (96 to 100 atoms): 46 to 47 s each on 16 vCPUs (AMD EPYC, Intel Xeon).", "searches for saddles and their ends with a learned potential, and not DFT (100 atoms): 15 s on one shared H100.", "rev-vdW-DF2 force constants of an adsorbate by finite differences in our DFT code (100 atoms): 827 s on 16 vCPUs (Intel Xeon)."]}